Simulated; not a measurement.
{"formula": "Hf2TiNi4Sb4", "space_group": "I-42m", "property": "second-order optical susceptibility", "method": {"name": "r²SCAN perturbation theory to third order, for the electrons at low frequency with the ions held", "program": "The DFT code, with our own scripts for the figures over directions", "known_error": "In our tests on CdTe, ZnGeP₂, GaAs and ZnO, whose gaps in r²SCAN are under 1.5 eV, the largest entries were 1.2, 1.2, 1.35 and 3.2 times those measured with infrared light (ZnO's by Zu et al., arXiv:2304.14532), and a smaller entry was far rougher."}, "notes": ["The response has local fields but no excitons, and keeps r²SCAN's own gap, which is about 0.7 eV on its k-mesh, though a mesh can miss the band edges.", "d is half of χ⁽²⁾, in Voigt's notation with x, y and z along a, b and c. Symmetry, and Kleinman's at low frequency, gives the entries that aren't listed, and all change sign in the inverted crystal.", "A powder's d is Kurtz and Perry's root mean square over orientations, which ignores phase matching. The largest d is a size, without its sign.", "A direction in square brackets is a lattice vector's.", "The values leave out spin–orbit coupling."], "caution": "The crystal's structure or ground state is in some doubt; see the notes after the results.", "structure": {"cell": {"a": 5.988, "c": 11.842}, "sites": [["Hf", "4d", 0, 0.5, 0.25], ["Ti", "2a", 0, 0, 0], ["Ni", "8i", 0.2344, 0.2344, 0.1264], ["Sb", "4c", 0, 0.5, 0], ["Sb", "4e", 0, 0, 0.2637]], "relaxed_in": "r²SCAN", "starting_structure": "a calculated one from the Open Quantum Materials Database"}, "values": {"powder_d_pm_per_V": 94.5, "largest_d_with_pump_and_harmonic_polarised_alike_pm_per_V": 129, "light_polarised_for_that_d": "along [221]", "d_pm_per_V": {"d14": -112}, "refractive_indices_for_light_polarised": {"across c": 4.316, "along c": 4.245}, "miller_ratio_pm_per_V": 0.018}, "ground_state": {"method": "r²SCAN", "program": "dft", "energy_above_hull_meV_per_atom": 9, "magnetic_order": "none"}, "notes_on_the_results": {"notes": ["Miller's ratio is the powder's d over the cube of the mean linear susceptibility. The run bounds its own numerical error at 0.21 pm/V in an entry of d.", "The remaining notes are on the crystal's structure and ground state.", "Without spin–orbit coupling, a narrow gap in r²SCAN of a compound of Sb, Te, Hg or Tl can be too wide as well as too narrow."]}, "run_times": {"this_property": ["r²SCAN DFPT Raman tensors and χ⁽²⁾ with their ground state (11 atoms, 4×4×4 k-mesh, 7×7×7 k-mesh for the density and further k-points of its own for the field's response): 8.2 min on 16 vCPUs (Intel Xeon)."]}}